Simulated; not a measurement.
{"fragment": "HCHO", "formula": "CH2O", "covered_by": "CH2CHCH2*, 3 in the cell, or 2.7 a nm²", "face": "Mo(110)", "about": "Part of a network of reactions for the thermal atomic layer deposition of Mo on itself. The slab was cut from the crystal at rev-vdW-DF2's lattice (a = 3.149 Å), and is 6.7 Å thick, with its lowest 50% of atoms held. In rev-vdW-DF2's tests of this slab with Cl, CO and an adatom, a finer k-mesh than the energies' moved an energy of adsorption by up to 0.03 eV (1.5%), a wider cell (where the site was the same) by 0.02 eV (0.8%), and more held layers by 0.02 eV (0.9%), where the percentages are of those energies' mean size. ", "method": "Plane-wave PAW DFT in our DFT code. rev-vdW-DF2 made the structures and vibrations, from starts that learned potentials proposed, and r²SCAN+rVV10, optB88-vdW and RPBE are single points on those structures. optB88-vdW is close kin to rev-vdW-DF2, so their agreement shows little. RPBE has no dispersion, so it binds large fragments too weakly, to the slab and to each other. A star marks what is adsorbed. Energies are electronic, with no zero-point energy unless they say so. PET-MAD ran with D3 dispersion. The slab is Mo64, with its lowest 32 atoms held, in a cell of 1.12 nm² by 22.5 Å, with a dipole correction. Its k-mesh is 2×2 shifted for structures and 3×3 for energies, which are extrapolated from a Gaussian smearing of 0.2 eV. Each energy had a search for lower electronic states. rev-vdW-DF2's also tested for a magnet, and the other methods have spin only where it found one. In a bond or a structure the slab's atoms are marked (s) and the layer's (l), and z is from the slab's highest atom under the layer alone. Atoms count as bonded within 1.22 times the sum of their covalent radii plus 0.1 Å, and hollows of different stacking aren't told apart. Wavenumbers are with the slab held still, so by the reduced mass the stretch of a bond to one of its atoms is too low, by up to about half where that atom is much the lighter. The layer is held still too, so the stretch of a heavy atom's bond to one of its light atoms can be several times too low. The layer's copies are spectators, and whatever the equation names is added to them. Every structure has that same count, which stay whole on the slab but are arranged anew, and its energy is taken against the layer alone, as its own search arranged it, which needn't be the lowest way. What is added can squeeze the spectators into the rest of a small cell, which can cost more than on a wide face at this coverage. Only a metal atom that is added, bare or in a complex, may bond to spectators, and not if one of its ligands is their like. Any other bond to one counts as another species, and so as another step. Whether such a layer would form, or last at a process's temperature, isn't tested here.", "the_layer_alone_in_rev-vdW-DF2": {"copies_by_their_bonds": {"C to 1 Mo; C to 2 Mo; C to 3 Mo; H to 1 Mo (×2)": 2, "C to 1 Mo; C to 3 Mo (×2); H to 1 Mo (×2)": 1}}, "known_errors": ["Against 9 binding energies of H, O and small molecules on Ru, Rh and Ir, derived from measurements, the mean absolute error was 0.33 eV (29% of the mean size) in rev-vdW-DF2, 0.49 (43%) in r²SCAN+rVV10, 0.33 (29%) in optB88-vdW and 0.29 (25%) in RPBE. In rev-vdW-DF2, all of them were too strong. RPBE's error is mostly that of NH₃ and two alkanes, which it binds too weakly or not at all. In rev-vdW-DF2, 7 differences between them of over 0.2 eV (0.61 on average) were 25% off, and 100% had the right sign. So rev-vdW-DF2 missed our pass mark (0.2 eV and 25%, with differences under 50% off and 85% right in sign). Trends between faces are barely tested. No measured case had a halogen, a precursor or a large ligand, or was on Mo or a compound.", "That check is of clean faces. Among spectators only two values were checked, water's binding among O on Ru and CO's barrier to burning among O on Rh (with 0.44 of a layer, against the measured 0.5), and the mean absolute error was 0.18 eV (20% of the mean size) in rev-vdW-DF2, 0.33 (37%) in r²SCAN+rVV10, 0.18 (21%) in optB88-vdW and 0.27 (30%) in RPBE. These are too few for a pass.", "A lower arrangement may exist. A fragment that is no step's reactant has seldom had such a start.", "Of 161 random states and tops on covered faces, a search twice as long from another seed found one lower by over 0.1 eV for 29 (18%), by 1.12 eV at most, and only a higher one for 25. It found one for 1 of the 2 that had none.", "In 14 random cases with no spin in the narrower cells, VASP's r²SCAN+rVV10 gave the saddles' heights over their two ends within 0.008 eV of this program's on average (1.0% of their mean size), and 0.04 eV at worst."], "search": "The learned potential PET-MAD relaxed 72 starts, and then 32 changes to the lowest. Another learned potential relaxed the lowest again. DFT relaxed 5 of the proposed structures.", "reaction": "HCHO(g) → HCHO*", "its_energy_eV": {"covered": {"rev-vdW-DF2": -2.2, "r²SCAN+rVV10": -2.49, "optB88-vdW": -2.19, "RPBE": -1.28, "range": "1.21 eV, 59% of their mean size (0.30 eV without RPBE)", "signs": "agree"}, "clean": {"rev-vdW-DF2": -2.39, "r²SCAN+rVV10": -2.68, "optB88-vdW": -2.33, "RPBE": -1.57}}, "rise_from_the_clean_face_eV": {"rev-vdW-DF2": 0.19, "r²SCAN+rVV10": 0.19, "optB88-vdW": 0.14, "RPBE": 0.28, "range": "0.14 eV, 70% of their mean size (0.05 eV without RPBE)", "signs": "agree"}, "in_rev-vdW-DF2": {"bonded": "C to 3 Mo; H to 1 Mo; O to 2 Mo", "bonded_on_the_clean_face": "C to 3 Mo; H to 1 Mo; O to 2 Mo", "bonds_to_the_slab_Å": {"C1–Mo(s)": [2.31, 2.48, 2.53], "H2–Mo(s)": [2.05], "O4–Mo(s)": [2.1, 2.23]}, "own_bonds_Å": {"C1–H2": 1.16, "C1–H3": 1.1, "C1–O4": 1.43}, "bader_charge_e": -1.02, "bader_charges_e": {"C1": 0.04, "H2": -0.03, "H3": 0.03, "O4": -1.06}, "work_function_eV": {"the_layer_alone": 3.64, "with_it": 3.57}, "wavenumbers_cm-1": "187 216 322 387 445 561 885 1077 1178 1390 2343 2929", "to_the_nearest_spectators_Å": ["H3–H(l) 2.06", "O4–H(l) 2.50", "H2–H(l) 3.87"], "structure_Å": "C1 0.00 0.00 1.64; H2 -0.90 -0.70 1.88; H3 0.67 -0.14 2.51; O4 -0.47 1.34 1.60; Mo(s) -1.05 -1.01 -0.15; Mo(s) 1.61 -0.93 -0.07; Mo(s) 0.77 1.61 -0.08; Mo(s) -1.95 1.63 -0.04; H(l) 1.30 -2.09 2.38; H(l) -2.82 0.89 2.33; H(l) -3.36 -3.68 1.89"}, "run_times": ["a search for a fragment's layers with the learned potential PET-MAD (128 atoms): 2,305 s on 16 vCPUs (AMD EPYC).", "anneals by molecular dynamics, and relaxations with a learned potential, and not DFT (88 atoms): 115 s on one shared H100.", "relaxations with a learned potential, and not DFT, 2 runs (88 to 92 atoms): 1 to 2 s each on one shared H100.", "rev-vdW-DF2 relaxation of a slab in our DFT code, 9 runs (88 to 92 atoms): 65 to 163 s each on 16 vCPUs (AMD EPYC, Intel Xeon).", "rev-vdW-DF2 single point on a slab in our DFT code, with a search for lower electronic states, 4 runs (88 to 92 atoms): 32 to 750 s each on 16 vCPUs (AMD EPYC, Intel Xeon).", "a search for a fragment's poses with the learned potential PET-MAD (68 atoms): 79 s on 16 vCPUs (AMD EPYC).", "a search for a fragment's poses among spectators with the learned potential PET-MAD (92 atoms): 692 s on 16 vCPUs (Intel Xeon).", "r²SCAN+rVV10 single point on a slab in our DFT code, with a search for lower electronic states, 2 runs (88 to 92 atoms): 117 to 315 s each on 16 vCPUs (AMD EPYC, Intel Xeon).", "optB88-vdW single point on a slab in our DFT code, with a search for lower electronic states, 2 runs (88 to 92 atoms): 44 to 104 s each on 16 vCPUs (AMD EPYC).", "RPBE single point on a slab in our DFT code, with a search for lower electronic states, 2 runs (88 to 92 atoms): 41 to 55 s each on 16 vCPUs (AMD EPYC).", "rev-vdW-DF2 force constants of an adsorbate by finite differences in our DFT code (92 atoms): 685 s on 16 vCPUs (Intel Xeon)."]}